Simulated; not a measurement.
{"formula": "Zn8Se7S", "space_group": "F-43m", "property": "doping limits", "method": {"name": "r²SCAN supercells of the charged native defects, at one k-point, corrected for their size, and set against HSE06's band edges, with the energies of some that come near setting a limit from a larger supercell of 128 atoms", "program": "VASP 6.6.1, with our DFT code for the band edges and the permittivity, and pydefect 0.10.1 for the correction", "known_error": "Where two crystals' limits differed by 0.75 eV or more, the one with the lower value had reached the higher measured carrier density in 26 of 26 p-type pairs, mostly against three oxides, and 36 of 47 n-type ones, and in wide gaps the limits can be too hopeful by 0.7 eV or more."}, "notes": ["The limits are from vacancies of Zn, Se and S; interstitial Zn, Se and S; the antisites S on Zn, Se on Zn, Zn on S and Zn on Se. Net charges are in brackets, with any spin. With its electrons paired, each is taken at its usual charges, or, if it has none, at growing charges of both signs, up to one that is too great for it, and beyond 4 only as far as its ions' full charges lead. Unpaired electrons are tried where one of those states has a level for them. A listed state needn't be the defect's stable one anywhere in the gap, and at a high charge may include carriers that the host traps beside it. The supercell has 64 atoms, and its images lie 11.3 Å apart. There, at one mean-value k-point, away from Γ, VASP relaxed 84 defect structures with PBEsol, and then, with r²SCAN, each defect's best at each charge that it held. A relaxation stops, often at its first step in the second functional, once it is predicted to gain under 4 meV more in the first or 8 meV in the second, and that gain is counted. One that runs out of steps may have up to 50 meV left. The size correction (after Kumagai and Oba) uses a static permittivity of 9.4.", "A limit is the Fermi level at which the first of these native defects costs nothing, and says nothing of whether a dopant dissolves or is shallow.", "The remaining notes are on the crystal's structure and ground state.", "The gap in r²SCAN is typically 20 to 30% too narrow, by our tests."], "caution": "Some of these results are doubtful; see the notes after them.", "structure": {"cell": {"a": 11.264}, "sites": [["Zn", "16e", 0.1252, 0.1252, 0.1252], ["Zn", "16e", 0.6216, 0.6216, 0.6216], ["Se", "4a", 0, 0, 0], ["Se", "24g", 0.5006, 0.25, 0.25], ["S", "4b", 0.5, 0.5, 0.5]], "relaxed_in": "r²SCAN", "starting_structure": "an ordered model of a disordered alloy, made by putting other elements into a structure from the Materials Project or the Crystallography Open Database and relaxing it with the learned potential PET-OMat"}, "values": {"host_band_gap_eV": 2.47, "p_type_limit_above_valence_band_eV": -0.45, "n_type_limit_below_conduction_band_eV": -0.12, "growth_for_these_limits": "the best for each doping"}, "ground_state": {"method": "r²SCAN", "program": "our DFT code", "energy_above_hull_meV_per_atom": 5, "magnetic_order": "none"}, "notes_on_the_results": {"notes": ["Aligned by the mean electrostatic potential, HSE06's valence-band top lies 0.34 eV below r²SCAN's, and its conduction-band bottom 0.22 eV above r²SCAN's, whose gap is 1.91 eV with the supercell's settings. The chemical potentials are bounded by the crystal's competing phases, calculated in our DFT code with r²SCAN at 0 K. Any lower form of its own formula is ignored. These energies put the crystal 5 meV per atom above its competing phases of other formulas, which is within the functional's error, so it is taken as level with them, which narrows the chemical potentials' range or fixes them.", "With r²SCAN, VASP also relaxed the defects that come within 0.2 eV of setting a limit in a larger supercell, of 128 atoms whose images lie 15.9 Å apart, and corrected them likewise. That changed their energies by +0.04 eV for interstitial Zn (2+), +0.07 eV for Se on Zn (2+), −0.01 eV for the S vacancy (2+), 0.00 eV for the Se vacancy (2+) and +0.04 eV for the Zn vacancy (2−). The results include those changes, while the structures and the other defects' energies are the first cell's. The first cell alone gave a p-type limit of −0.43 eV and an n-type limit of −0.10 eV. In our tests, doubling the cell once more moved such defects' pinning levels by 0.03 eV on average, either way, and by 0.16 at most.", "p-type limit: −0.45 eV, counted from the valence-band top into the gap, and so inside the band. Only with the Fermi level there would interstitial Zn (2+) and Se on Zn (2+) cost nothing. In a gap this wide, the error in that edge leaves it open whether p-type doping is hindered. This is with chemical potentials, counted from the elements at 0 K, of −1.69 eV for Zn, −0.02 eV for Se and −0.28 eV for S, in equilibrium with solid ZnS from the Materials Project and solid ZnSe from the Materials Project.", "In that growth, with the Fermi level at the valence-band top, the formation energies, in the order in which the donors would pin it, are 0.91 eV for interstitial Zn (2+), 0.91 eV for Se on Zn (2+), 0.98 eV for the S vacancy (2+), 1.07 eV for the Se vacancy (2+), 3.41 eV for Zn on S (4+), 3.42 eV for Zn on Se (4+), 1.73 eV for S on Zn (2+), 3.54 eV for Zn on S (3+, spin 1/2), 3.57 eV for Zn on Se (3+, spin 1/2), 1.20 eV for Se on Zn (+, spin 1/2), 3.30 eV for Zn on S (2+), 3.33 eV for Zn on Se (2+), 1.93 eV for S on Zn (+, spin 1/2), 4.59 eV for Zn on S (+, spin 1/2) and 4.67 eV for Zn on Se (+, spin 1/2). Where a defect costs more at a greater charge, by these energies it never takes that charge with the Fermi level in the gap. Interstitial Zn (2+) has 4 Se at 2.46 Å and 3 Zn at 2.97 Å.", "n-type limit: −0.12 eV, counted from the conduction-band bottom into the gap, and so inside the band. Only with the Fermi level there would the Zn vacancy (2−) cost nothing. In a gap this wide, the error in that edge leaves it open whether n-type doping is hindered. This is with chemical potentials, counted from the elements at 0 K, of 0.00 eV for Zn, −1.70 eV for Se and −1.96 eV for S, in equilibrium with elemental Zn, solid ZnS from the Materials Project and solid ZnSe from the Materials Project.", "In that growth, with the Fermi level at the conduction-band bottom, the formation energies, in the order in which the acceptors would pin it, are 0.24 eV for the Zn vacancy (2−), 1.80 eV for the S vacancy (2−), 1.87 eV for the Se vacancy (2−), 4.66 eV for Zn on S (4−), 4.98 eV for Zn on Se (4−), 3.87 eV for Zn on S (3−, spin 1/2), 2.60 eV for Zn on S (2−), 2.70 eV for Zn on Se (2−), 4.07 eV for Zn on Se (3−, spin 1/2), 4.01 eV for interstitial S (2−), 2.16 eV for the S vacancy (−, spin 1/2), 2.17 eV for the Se vacancy (−, spin 1/2), 2.18 eV for the Zn vacancy (−, spin 1/2), 4.75 eV for interstitial Se (2−), 2.50 eV for Zn on Se (−, spin 1/2), 2.74 eV for Zn on S (−, spin 1/2), 4.64 eV for interstitial Se (−, spin 1/2) and 4.69 eV for interstitial S (−, spin 1/2). Where a defect costs more at a greater charge, by these energies it never takes that charge with the Fermi level in the gap. Around the Zn vacancy (2−), its nearest S (at first 2.37 Å away) moves about 0.05 Å outwards, and its 3 nearest Se (at first 2.46 Å away) move about 0.1 Å inwards.", "HSE06 often falls short in a gap this wide. DD-RSH-CAM, a hybrid whose exact exchange follows the crystal's screening in r²SCAN, puts the band edges 3.1 eV apart, by our DFT code and without spin–orbit coupling. With its edges in place of HSE06's, the same defects would give a p-type limit of −0.14 eV and an n-type limit of 0.20 eV. In our tests on four oxides and nitrides, published n-type limits lay within about 0.2 eV of DD-RSH-CAM's, and three p-type ones between the two hybrids'.", "S on Zn (4+), S on Zn (3+), Se on Zn (4+) and Se on Zn (3+) are left out, since each doesn't hold that charge here, and takes electrons from the valence band or from distant atoms. Whether a defect holds a charge was tested only in PBEsol or r²SCAN, so a state that is left out might be held with the Fermi level between r²SCAN's band edge and HSE06's. The p-type limit lies beyond r²SCAN's own band edge, so such a state could pin the Fermi level sooner. A hole or an electron in a wide orbital that is made of a band's own states is taken to move with that band's edge from r²SCAN to HSE06. The formation energies above include that change, which is 0.34 eV for the Zn vacancy (−, spin 1/2), 0.22 eV for Zn on S (3−, spin 1/2) and 0.22 eV for Zn on Se (3−, spin 1/2)."]}, "run_times": {"this_property": ["Our DFT code, r²SCAN single point (16 atoms, 3×3×3 k-mesh): 11 s on 4 vCPUs (AMD EPYC).", "Our DFT code, HSE06 single point with band energies (16 atoms, 3×3×3 k-mesh, bands at 1 k-point): 40 s on 16 vCPUs (AMD EPYC).", "Our DFT code, r²SCAN single point with band energies (16 atoms, 4×4×4 k-mesh, bands at 4 k-points): 17 s on 4 vCPUs (AMD EPYC).", "Our DFT code, r²SCAN DFPT Γ-point phonons, permittivity and Born charges with their ground state (16 atoms, 4×4×4 k-mesh, further k-points of its own for the field's response): 63 s on 16 vCPUs (AMD EPYC).", "pydefect, finite-size charge corrections, 122 runs: 1 to 3 s each on 4 vCPUs, summing to 4.4 min.", "Our DFT code, r²SCAN DFPT permittivity and Born charges with their ground state (16 atoms, 4×4×4 k-mesh, further k-points of its own for the field's response): 32 s on 16 vCPUs (AMD EPYC).", "Our DFT code, RPA@r²SCAN dielectric matrix at one q-point with its ground state (16 atoms, 1 k-point, 1,490 empty bands, 150 eV screening cutoff): 21 s on 16 vCPUs (AMD EPYC).", "Our DFT code, DD-RSH-CAM single point (16 atoms, 3×3×3 k-mesh): 41 s on 16 vCPUs (AMD EPYC).", "Our DFT code, DD-RSH-CAM's screened stand-in single point with band energies (16 atoms, 3×3×3 k-mesh, bands at 1 k-point): 57 s on 16 vCPUs (AMD EPYC).", "Its runs, timed or not, include those on the perfect crystal, and any on an element, but not those behind its hull of competing phases."]}}